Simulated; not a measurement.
{"property": "XPS core-level shifts at a defect", "host": "monoclinic ZrO₂", "formula": "ZrO2", "space_group": "P2_1/c", "defect": "La on a site of Zr next to an interstitial H", "symbol": "La_Zr–H_i(-2)", "charge": -2, "series": ["Core-level shifts of the host's atoms around a guest on a site of Zr next to an interstitial H in monoclinic ZrO₂"], "method": "Every value is calculated by DFT, and not measured, in the plane-wave PAW program VASP 6.6.1. The cell has 144 sites, on a lattice from r²SCAN in our DFT code, with one mean-value k-point, a cutoff of 410 eV and the PAW files H, La, O and Zr_sv. The start is the lowest state of this charge in an earlier search of many sites, shapes and spins, in r²SCAN and HSE06. Its relaxation is in the meta-GGA r²SCAN, as a closed shell. That state's bonds, charges and core levels are used to choose at most three atoms, within 5.5 Å of the defect. On that structure, r²SCAN, the screened hybrid HSE06 and the GGA PBEsol give each one's binding energy as the difference of two total energies (ΔSCF), without and with a whole core hole. Its electron leaves the cell, the valence electrons relax, and the atoms and the other core electrons are held. The hole has no spin, and there is no spin–orbit coupling. Such an energy holds a constant of the PAW file, so only its shift is given, from a reference in the same supercell. Our own code aligns each cell with the perfect one by its far atoms' core levels, and takes out the potential of a charged defect's images, as Kumagai and Oba's point charges (Phys. Rev. B 89, 195205) in the crystal's calculated static permittivity. Bader charges are from critic2, with the smooth valence density summed in the whole density's basins, so they can differ from all-electron ones. The warm-ups start from neutral atoms' density, which in a charged cell draws a harmless warning from VASP's mixer (BRMIX).", "definitions": "A positive shift is to a higher binding energy. It's that between two peaks of one sample, with one Fermi level, in the limit of few defects. A defect that moves the Fermi level also moves all the peaks together, which isn't counted. A charged defect's own potential is counted, with no screening by free carriers or by a nearby defect of the other sign. The initial-state part is from the Kohn–Sham core level in the ground state, and the screening part is the rest, which is negative where the electrons screen the hole better than at the reference. The final state is the one that an SCF with a closed shell reached, and there are no satellites, widths or intensities. Few atoms lie beside a dilute defect, so a shift doesn't show that its peak could be seen. A small v is a vacancy.", "lab_check": "This method missed its lab check, whose mark was a mean miss of 25%. On 36 shifts of a host's atom with one or two known bonds changed, r²SCAN's mean miss was 0.63 eV, or 56% of the measured shifts' mean size (59% in HSE06 and 52% in PBEsol). Of the 34 that were measured at 0.3 eV or more, it gave 33 the right sign and 1 almost no shift, but it gave the smaller shift of Si–H in silicon the wrong sign. All are lines of O, C, Si, Ge or As, so no metal's line was checked, and none was measured at a lone defect in a bulk crystal. They are of the same bond at a surface, at an interface or in a film, where its strain, screening and charge differ. Our shift was too large in 13 of the 14 where our defect was charged (mostly O–H), and too small in 15 of the 22 where it was neutral. On 6 shifts between two forms of a guest, mostly in heavily doped or implanted samples, r²SCAN's mean miss was 2.55 eV (89%), with every sign right. Most of that miss is from two shifts in SiO₂ between forms of opposite charge, which it made about 2.5 times too large.", "known_error": "In our tests in r²SCAN, a cell about twice as large moved 35 shifts at 16 charged defects by a mean 0.02 eV (1.5% of their mean size) and at most 0.08, and 12 shifts at 6 neutral ones by a mean 0.04 eV (6%) and at most 0.15, at a deep defect in silicon. A cutoff of 600 eV with harder PAW files for the light elements moved 20 shifts by a mean 0.01 eV (0.7%). Like atoms' core levels in the perfect cells differ by up to 0.04 eV, and mostly by under 0.01, so a shift of under 0.1 eV means little. Searching 61 defects again, with three times the random moves, found a lower state at 7 of their 183 stable charges (4%).", "notes": ["H has no core level.", "La's own line isn't given, as charge that falls into its 4f shell splits that line."], "lines": [{"line": "O 1s", "atom": "O7", "which": "the O whose bonds the defect changes most, or one of several such, which is on or near a site of its own, 2.3 Å from the nearest part of the defect", "neighbours_in_r²SCAN": "2 Zr at 1.99 to 2.12 Å, 1 La at 2.29 Å and 1 O at 2.44 Å", "Bader_charge_in_r²SCAN_e": -1.28, "against": "the line of O on the same kind of site in the perfect crystal", "shift_eV": {"r²SCAN": -0.85, "HSE06": -0.88, "PBEsol": -0.79}, "shift_from_the_mean_line_of_all_its_sites_eV": {"r²SCAN": -1.07, "HSE06": -1.13, "PBEsol": -1.01}, "agreement_between_methods": "The three methods agree on the sign. They span 0.09 eV, or 11% of their mean size.", "parts_in_r²SCAN_eV": {"initial_state": -0.76, "screening": -0.09}, "alignment_and_images_included_in_r²SCAN_eV": -0.21, "reference_sites_in_r²SCAN": [{"share": 0.5, "neighbours": "4 Zr at 2.15 to 2.27 Å", "Bader_charge_e": -1.36, "shift_from_the_mean_eV": 0.22}, {"is_this_atom's": true, "share": 0.5, "neighbours": "3 Zr at 2.05 to 2.16 Å", "Bader_charge_e": -1.3, "shift_from_the_mean_eV": -0.22}]}, {"line": "Zr 3d", "atom": "Zr4", "which": "the Zr whose bonds the defect changes most, or one of several such, which is on or near a site of its own, 2.1 Å from the nearest part of the defect", "neighbours_in_r²SCAN": "7 O at 1.99 to 2.33 Å and 1 H at 2.10 Å", "Bader_charge_in_r²SCAN_e": 2.59, "against": "the line of Zr in the perfect crystal", "shift_eV": {"r²SCAN": -0.69, "HSE06": -0.73, "PBEsol": -0.68}, "agreement_between_methods": "The three methods agree on the sign. They span 0.05 eV, or 7% of their mean size.", "parts_in_r²SCAN_eV": {"initial_state": -0.54, "screening": -0.15}, "alignment_and_images_included_in_r²SCAN_eV": -0.21, "reference_sites_in_r²SCAN": [{"neighbours": "7 O at 2.05 to 2.27 Å", "Bader_charge_e": 2.66}]}], "structure_in_r²SCAN": {"shape": "One H lies between the sites, with 2 Zr at 2.08 to 2.10 Å and 4 O at 2.26 to 2.33 Å. One La lies on a 7-fold site of Zr, with 7 O at 2.26 to 2.50 Å and 1 H at 2.61 Å. Those two atoms are 2.61 Å apart.", "largest_force_eV_per_Å": 0.03, "triplet_above_the_closed_shell_at_this_structure_and_k_point_eV": 3.77, "nearest_and_most_shifted_atoms": {"columns": "atom, x, y and z (Å from the defect's middle), Bader charge (e), and initial-state shift (eV; O 1s and Zr 3d) from its own site in the perfect crystal, or for one of the defect's own atoms from its reference", "rows": ["H1 -1.209 -0.206 0.447 -0.56 –", "La2 1.209 0.206 -0.447 +2.12 –", "Zr3 -1.905 -0.129 2.408 +2.60 -0.37", "Zr4 -1.507 -2.226 -0.051 +2.59 -0.54", "O5 0.221 2.126 0.209 -1.29 -0.66", "O6 -0.831 -1.842 1.967 -1.30 -0.28", "O7 -0.213 -1.376 -1.307 -1.28 -0.76", "O8 -3.237 -1.210 0.919 -1.36 -0.44", "O9 -2.690 1.437 1.121 -1.35 -0.30", "O10 2.151 -1.332 1.034 -1.36 -0.44", "O11 0.522 1.023 -2.567 -1.29 -0.55", "O12 3.017 1.487 -1.589 -1.36 -0.55", "O13 2.620 -1.347 -1.797 -1.34 -0.45", "O14 2.595 1.433 1.230 -1.36 -0.54", "O15 -2.160 1.437 -1.510 -1.37 -0.31", "O16 -0.166 0.923 2.727 -1.31 -0.19"]}, "primitive_cell_Å": ["5.1534 0.0000 -0.0098", "0.0000 5.2249 0.0000", "-0.8617 0.0000 5.2606"], "supercell_matrix": [[-1, -2, -1], [1, -2, 1], [-2, 1, 1]], "nearest_image_Å": 12.5}, "run_times": ["r²SCAN relaxation in VASP, with core levels and a triplet's single point (145 atoms): 957 s on 16 vCPUs (AMD EPYC).", "r²SCAN relaxation of the perfect cell in VASP, with core levels and Bader charges (144 atoms): 405 s on 16 vCPUs (AMD EPYC).", "r²SCAN single point in VASP, and its Bader charges in critic2, 2 runs (144 to 145 atoms): 312 to 479 s each on 16 vCPUs (AMD EPYC).", "r²SCAN single points without a core hole and with each, in VASP, from a semilocal warm-up, 3 runs (144 to 145 atoms): 577 to 773 s each on 16 vCPUs (AMD EPYC).", "HSE06 single point without a core hole, in VASP, from a semilocal warm-up, 2 runs (144 to 145 atoms): 1,351 to 2,217 s each on 16 vCPUs (AMD EPYC).", "HSE06 single point with a core hole, in VASP, from a semilocal warm-up, 5 runs (144 to 145 atoms): 1,145 to 1,621 s each on 16 vCPUs (AMD EPYC).", "PBEsol single points without a core hole and with each, in VASP, from a semilocal warm-up, 3 runs (144 to 145 atoms): 239 to 523 s each on 16 vCPUs (AMD EPYC, Intel Xeon).", "PBEsol single point without a core hole, in VASP, from a semilocal warm-up (144 atoms): 140 s on 16 vCPUs (AMD EPYC)."]}